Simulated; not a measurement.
{"formula": "AgNb3O8", "space_group": "Ibam", "property": "point defect", "of": {"defect": "interstitial H"}, "method": {"name": "HSE06 supercell at one k-point, with the atoms held where r²SCAN left them after a search in PBEsol, and corrected for its size", "program": "VASP 6.6.1, with our DFT code for the band gap and the permittivities, and pydefect 0.10.1 for the correction", "known_error": "This sort of defect wasn't checked systematically, but donors' levels deeper than 0.1 eV were 0.3 eV from measured ones on average, and anion vacancies' 0.5 eV."}, "notes": ["Charges from +1 to −1 were calculated, in a supercell of 96 atoms whose images lie 10.2 Å apart. There, at one k-point, VASP relaxed twelve defect structures with PBEsol, and then, with r²SCAN, the best at each charge that the defect held. A relaxation stops, often at its first step in the second functional, once it is predicted to gain under 4 meV more in the first or 8 meV in the second, and that gain is counted. One that runs out of steps may have up to 50 meV left. The size correction (after Kumagai and Oba) uses a static permittivity of 24 to 75 by axis.", "Only a few of its possible places were calculated, so a lower one may have been missed. Only the nearest neighbours are listed, so longer bonds may be left out.", "In such a compound of Nb, HSE06's gap may be too wide as well as too narrow, and the levels' depths err with it.", "The remaining notes are on the crystal's structure and ground state.", "The measured crystal that matches it was made under high pressure, and may be only metastable at normal pressure.", "A real form can lie above another if it is made at high pressure or temperature. DFT can also misrank two forms, as r²SCAN puts rutile above anatase, and hcp Co above bcc.", "r²SCAN puts Cu's and Ag's filled d levels too high, so such a compound's gap is typically 0.8 to 1.5 eV too narrow, and can close."], "structure": {"cell": {"a": 7.399, "b": 10.355, "c": 7.049}, "sites": [["Ag", "4a", 0, 0, 0.25], ["Nb", "4b", 0.5, 0, 0.25], ["Nb", "8j", 0.245, 0.2338, 0], ["O", "8j", 0.0125, 0.1682, 0], ["O", "8j", 0.1094, 0.5746, 0], ["O", "16k", 0.1925, 0.3581, 0.1994]], "relaxed_in": "r²SCAN", "starting_structure": "a measured one from the Crystallography Open Database"}, "values": {"host_band_gap_eV": 3.04, "stable_charges": [1, 0], "further_charges_may_be_stable": true, "transition_levels": [{"charges": "+1/0", "above_valence_band_eV": 2.68, "below_conduction_band_eV": 0.36}]}, "ground_state": {"method": "r²SCAN", "program": "our DFT code", "energy_above_hull_meV_per_atom": 9, "magnetic_order": "none"}, "notes_on_the_results": {"notes": ["VASP then ran HSE06 on three of the defect's structures and on the perfect cell, with the atoms held. Those are the states that were stable in r²SCAN or might become so, and the hybrid hasn't tested any other charge. The valence-band top is the perfect cell's highest level, moved by r²SCAN's step from its k-point to the true top, and the gap of 3.0 eV is HSE06's by our DFT code.", "As the Fermi level rises through the gap, the defect's charge goes from +1 to 0. (+1/0) lies 2.68 eV above the valence-band top and 0.36 eV below the conduction-band bottom. No negative state was found to be stable in the gap (but no starting structure put a second electron into the first one's distortion).", "Counting from the valence-band top, the study from r²SCAN's energies, in the same gap, has (+1/0) at 2.73 eV. Not all of that study's levels are settled.", "At a charge of +1, it has 1 O at 0.98 Å. At a charge of 0, with one unpaired electron and 51% of the atoms' spin on two Nb, it has 1 O at 0.98 Å.", "The study in r²SCAN traps an electron 0.31 eV from the conduction-band bottom, at a charge of 0. Methods can differ by half an eV or more on such a carrier, even on one structure.", "The remaining notes are on the crystal's structure and ground state.", "The crystal lies 9 meV per atom above another structure of this formula, one built by analogy with a form of AgTa₃O₈, in space group P2_1/c."]}, "run_times": {"this_property": ["Our DFT code, r²SCAN single point (24 atoms, 45 k-points): 9 s on 4 vCPUs (Intel Xeon).", "Our DFT code, HSE06 single point with band energies (24 atoms, 45 k-points, bands at 2 k-points): 2.2 min on 16 vCPUs (Intel Xeon).", "Our DFT code, r²SCAN single point with band energies (24 atoms, 4×4×4 k-mesh, bands at 4 k-points): 19 s on 4 vCPUs (Intel Xeon).", "Our DFT code, r²SCAN DFPT Γ-point phonons, permittivity and Born charges with their ground state (24 atoms, 72 k-points, 192-point k-mesh for the field's response in a reduced basis): 39 min on 16 vCPUs (Intel Xeon).", "pydefect, finite-size charge corrections, 18 runs: 2 to 6 s each on 4 vCPUs (AMD EPYC), summing to 62 s.", "Its runs, timed or not, include those on the perfect crystal, and the semilocal search for the defect's structures."]}}